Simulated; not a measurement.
{"formula": "C18H10F2N2O4", "space_group": "P-1", "property": "relaxed structure and formation energy", "method": {"name": "r²SCAN+rVV10", "program": "dft", "known_error": "On molecular and organic crystals with hydrogen in our tests, none with a Hubbard U, it put 14 formation energies 0.1 eV per atom below their measured enthalpies, and made volumes 5% too small, on average. Its competing phases and elements may have used any of our builds. Put on one zero, their energies agreed within 0.13 meV per atom in nine of ten, but about one magnetic run in fifty ended in another state."}, "notes": ["The hull is built from a list of measured and predicted phases of these elements, in the same method. Most of those were relaxed by a learned potential and then loosely by DFT, which in a few left the potential's cell as it was.", "The formation energy leaves out zero-point energy, which matters with so much hydrogen.", "The cohesive energy is relative to free atoms, and not to free molecules.", "An organic compound can lie far above the hull and still keep, since its bonds change only over high barriers.", "The groups are judged by their atoms' distances, and leave out bonds to metals.", "A label such as C1 counts that element's sites, in the structure's order.", "The formation energy is relative to graphite, H₂ molecules, O₂ molecules, N₂ molecules and F₂ molecules.", "Our list of phases has no other structure of this formula, so none was compared."], "caution": "Some of these results are doubtful; see the notes after them.", "values": {"formation_energy_eV_per_atom": -0.263, "energy_above_hull_meV_per_atom": 326, "cohesive_energy_eV_per_atom": 5.4, "band_gap_eV": 1.3, "gap_is_direct": false, "least_direct_gap_eV": 1.46, "density_g_per_cm3": 1.65, "volume_Å3_per_atom": 9.99, "magnetic_order": "none", "covalent_groups_of_non_metals_per_formula_unit": {"C12H8N2": 1, "C6H2F2O4": 1}, "dimensions_of_bonding": 0, "is_polar": false, "nearest_neighbours_Å": {"H–O": 1.04, "C–H": 1.08, "C–O": 1.23, "C–F": 1.34, "C–N": 1.34}, "neighbours": {"C1, C3, C4 and C8": "1 H at 1.08 Å and 2 C at 1.37 to 1.42 Å (C–C–C 119 to 121°)", "C2 and C5": "1 O at 1.23 to 1.30 Å and 2 C at 1.36 to 1.51 Å", "C6": "1 F at 1.34 Å and 2 C at 1.36 and 1.44 Å", "C7 and C9": "1 N at 1.34 Å and 2 C at 1.42 to 1.44 Å", "H1": "1 O at 1.04 Å, facing 1 N at 1.59 Å (O–H···N 159°)", "H2, H3, H4 and H5": "1 C at 1.08 Å", "O1": "1 H at 1.04 Å and 1 C at 1.30 Å", "O2": "1 C at 1.23 Å", "N": "2 C at 1.34 Å (119° apart)", "F": "1 C at 1.34 Å"}, "lowest_mixture_of_other_formulas": [{"formula": "C", "share_of_atoms": 0.458}, {"formula": "NH4HCO3", "space_group": "Pccn", "share_of_atoms": 0.278, "formation_energy_eV_per_atom": -0.965, "structure_is_from": "the Materials Project"}, {"formula": "NH4HF2", "space_group": "Pmna", "share_of_atoms": 0.222, "formation_energy_eV_per_atom": -1.183, "structure_is_from": "the Materials Project"}, {"formula": "CO2", "space_group": "Pa-3", "share_of_atoms": 0.042, "formation_energy_eV_per_atom": -1.384, "structure_is_from": "the Materials Project"}], "energy_above_that_mixture_meV_per_atom": 326}, "measured": ["Measured at 293 K: a = 4.081 Å, b = 8.938 Å, c = 11.515 Å, α = 103.22°, β = 99.26° and γ = 100.43° (Horiuchi et al., Journal of Materials Chemistry, 2009; COD 7200923). The relaxed volume is 8.5% smaller. In the measured cell, the relaxed fractional coordinates put every atom but H within 0.26 Å of its measured place, and every H within 0.32 Å. A measured place of H is often rough, above all where it was found with X-rays, which hardly see H and put it too near the atom that it is bonded to.", "Measured: volume 10.92 Å³/atom (293 K, diffraction)."], "structure": {"cell": {"a": 3.846, "b": 8.81, "c": 11.111, "alpha": 103.88, "beta": 95.15, "gamma": 97.5}, "sites": [["C", "2i", 0.0227, 0.2274, 0.4809], ["C", "2i", 0.0058, 0.8467, 0.9166], ["C", "2i", 0.0376, 0.8164, 0.4119], ["C", "2i", 0.1384, 0.2744, 0.706], ["C", "2i", 0.1905, 0.0331, 0.124], ["C", "2i", 0.1818, 0.8842, 0.034], ["C", "2i", 0.2662, 0.3656, 0.4876], ["C", "2i", 0.3702, 0.4096, 0.7165], ["C", "2i", 0.4404, 0.4592, 0.6077], ["H", "2i", 0.141, 0.3123, 0.2486], ["H", "2i", 0.0849, 0.2358, 0.7886], ["H", "2i", 0.112, 0.8403, 0.6098], ["H", "2i", 0.2242, 0.9212, 0.4153], ["H", "2i", 0.4962, 0.5198, 0.1938], ["O", "2i", 0.0079, 0.7105, 0.8386], ["O", "2i", 0.3491, 0.0654, 0.23], ["N", "2i", 0.3309, 0.409, 0.3833], ["F", "2i", 0.3619, 0.7793, 0.0713]], "relaxed_in": "r²SCAN+rVV10", "before_relaxation": {"source": "a measured one from the Crystallography Open Database", "space_group": "P-1", "cell": {"a": 4.081, "b": 8.938, "c": 11.515, "alpha": 103.22, "beta": 99.26, "gamma": 100.43}, "sites": [["C", "2i", 0.0027, 0.2328, 0.4808], ["C", "2i", 0.0318, 0.8566, 0.9193], ["C", "2i", 0.0508, 0.8063, 0.4161], ["C", "2i", 0.1417, 0.2864, 0.6993], ["C", "2i", 0.1571, 0.0344, 0.1265], ["C", "2i", 0.1779, 0.8935, 0.0382], ["C", "2i", 0.2539, 0.3687, 0.4873], ["C", "2i", 0.3829, 0.4177, 0.7108], ["C", "2i", 0.4502, 0.4631, 0.6048], ["H", "2i", 0.086, 0.292, 0.239], ["H", "2i", 0.1007, 0.2563, 0.7705], ["H", "2i", 0.1286, 0.8299, 0.5964], ["H", "2i", 0.2189, 0.8977, 0.4214], ["H", "2i", 0.4931, 0.5202, 0.2107], ["O", "2i", 0.0575, 0.7262, 0.8416], ["O", "2i", 0.2898, 0.0641, 0.2351], ["N", "2i", 0.3108, 0.4075, 0.3847], ["F", "2i", 0.3558, 0.7992, 0.0826]]}}, "notes_on_the_results": {"notes": ["DFT reaches this structure both by itself and after a learned potential has taken the relaxation's first steps. No distortion of lower symmetry was looked for, except any that an order of spins or orbitals brings, so the crystal may be unstable against one.", "Its volume ends 9% smaller than in the measured structure from which it began. The calculation leaves out thermal and zero-point expansion.", "The strongest bonds, judged by their lengths, form separate C₁₂H₈N₂ and C₆H₂O₄F₂ groups, and the shortest contact between those is H–N at 1.59 Å. Between atoms other than H it is O–N at 2.59 Å.", "No moments survive from a start with parallel spins.", "The band gap is indirect, from the zone-boundary point k = (0.5, 0, −0.5) to the zone-boundary point k = (0, 0, 0.5). The least direct gap lies at the zone-boundary point k = (−0.5, 0.5, 0.5). Here k is in the reciprocal axes of the conventional cell.", "In our tests on crystals of molecules, so narrow a gap in r²SCAN+rVV10 was typically 25 to 40% narrower than HSE06's, which may itself be too narrow."]}, "run_times": {"relaxation_and_ground_state": ["The learned potential PET-MAD, first guess at the structure, which DFT may not use (36 atoms): 18 s on 4 vCPUs (Intel Xeon).", "r²SCAN+rVV10 single point, 2 runs (36 atoms, 30 k-points, spin-polarised): 8 to 12 s each on 16 vCPUs.", "r²SCAN+rVV10 relaxation, 5 runs (36 atoms): from 7 s (20 k-points, 6 steps) to 33 s (30 k-points, 20 steps) on 16 vCPUs (AMD EPYC), summing to 78 s.", "r²SCAN+rVV10 single point with band energies, 2 runs (36 atoms, 32 k-points): 14 s (bands at 66 k-points) and 19 s (bands at 130 k-points) on 16 vCPUs (AMD EPYC).", "Together these used 36 vCPU-minutes."]}}